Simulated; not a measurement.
{"formula": "ZrH2Cl6", "space_group": "C2/c", "property": "spin–orbit splittings at the band edges", "method": {"name": "r²SCAN with spin–orbit coupling", "program": "dft", "known_error": "In our tests on 11 semiconductors with no atom heavier than tellurium, r²SCAN's split-off energies were typically 5% under the measured ones (in Carrier and Wei, arXiv:cond-mat/0403409), while its gaps are usually too narrow, and its spin splittings have had only one test against measurement (Sakano et al., arXiv:1205.3005)."}, "notes": ["The bands, and so the gap, were made self-consistent with spin–orbit coupling, with no atom moved.", "The crystal has an inversion, which with time reversal keeps every level twofold, so no band's spins are split.", "Coordinates of k are in the reciprocal axes of the conventional cell.", "The remaining notes are on the crystal's structure and ground state.", "The gap of a halide in r²SCAN+rVV10 is typically 25 to 35% too narrow, by our tests."], "structure": {"cell": {"a": 12.425, "b": 11.044, "c": 6.143, "beta": 97.52}, "sites": [["Zr", "4e", 0, 0.113, 0.25], ["H", "8f", 0.1262, 0.4783, 0.463], ["Cl", "8f", 0.1125, 0.0711, 0.6087], ["Cl", "8f", 0.1227, 0.2471, 0.1234], ["Cl", "8f", 0.1299, 0.4108, 0.6367]], "relaxed_in": "r²SCAN+rVV10", "starting_structure": "a calculated one from the Alexandria database"}, "values": {"r²SCAN_gap_without_the_coupling_eV": 3.81, "r²SCAN_gap_with_the_coupling_eV": 3.8, "valence_top_at": "zone-boundary point k = (1, 0, 0)", "conduction_bottom_at": "zone-boundary point k = (0.5, 0.5, −0.5)", "valence_spin_splitting_meV": 0, "valence_spin_splitting_coefficient_α_eV_Å": 0, "conduction_spin_splitting_meV": 0, "conduction_spin_splitting_coefficient_α_eV_Å": 0}, "ground_state": {"method": "r²SCAN+rVV10", "program": "dft", "energy_above_hull_meV_per_atom": 8, "magnetic_order": "none"}, "notes_on_the_results": {"notes": ["Without the coupling, neither edge is a threefold level that lies clear of the other bands, so no split-off energy is given."]}, "run_times": {"this_property": ["r²SCAN single point (18 atoms, 24 k-points): 10 s on 4 vCPUs (Intel Xeon).", "r²SCAN single point (18 atoms, 90 k-points): 6 s on 16 vCPUs (Intel Xeon).", "r²SCAN single point with band energies, 2 runs (18 atoms, 24 k-points): 8 s (bands at 82 k-points) and 15 s (bands at 78 k-points) on 16 vCPUs.", "r²SCAN single point with band energies (18 atoms, 24 k-points, bands at 17 k-points): 17 s on 4 vCPUs (Intel Xeon).", "r²SCAN+SOC single point with band energies (18 atoms, 24 k-points, with a search for the band edges over many further k-points): 18 s on 16 vCPUs (Intel Xeon).", "Together these used 14 vCPU-minutes."]}}